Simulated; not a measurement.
{"formula": "Pt2AuZn8", "space_group": "Immm", "property": "orbital make-up of the electronic states", "method": {"name": "r²SCAN, with Löwdin's projections of the states", "program": "our DFT code", "known_error": "In our tests on 61 crystals, our DFT code and VASP agreed within 0.05 eV on a centre and 1 point on a share nine times in ten, but another choice of orbitals often changes a share by 10 to 60% of itself, and typically moves a centre by 0.1 eV, or by 0.3 for an early metal's d and 0.7 for a metal's p."}, "notes": ["Our DFT code projects the states on free atoms' orbitals, made orthogonal by Löwdin's method, and our own script averages over energy, so counts and shares are approximate.", "A shell's centre is the mean energy of the middle 80% of its filled states, over all its element's atoms, and its marks are the means around their 10% and 90% points. Its count includes its share of the bonds, so a formally empty shell has one too.", "In our tests against measurement (in arXiv:1505.05245 and arXiv:2007.11150), r²SCAN put the d states of Zn and Cd 1.6 to 3.2 eV too high.", "Energies are from the Fermi level, and states are counted down to −12 eV, or −17 for Zn 3d. A shell may have gaps between its marks, so its centre is a mean and needn't be a level. Weight in a distant band can pull a mark far out, and the centre too.", "Densities of states are of both spins, and are converged to about 5%, except beside narrow peaks and in dips. Those at the Fermi level are averaged over about 0.1 eV, so beside a steep edge they take in its tail.", "These states are calculated without spin–orbit coupling, which would split Au 5d and Pt 5d."], "caution": "Some of these results are doubtful; see the notes after them.", "values": {"filled_shells": {"Pt 5d": {"electrons_per_atom": 9.4, "centre_eV": -3.69, "lower_mark_eV": -6.3, "upper_mark_eV": -2.2}, "Au 5d": {"electrons_per_atom": 9.8, "centre_eV": -5.51, "lower_mark_eV": -7.6, "upper_mark_eV": -4.1}, "Zn 3d": {"electrons_per_atom": 10.0, "centre_eV": -7.69, "lower_mark_eV": -8.3, "upper_mark_eV": -6.9}}, "states_at_the_fermi_level_per_eV_per_atom": 0.25, "mean_states_per_eV_per_atom_in_ranges_from_the_fermi_level": {"−1.5 to 0 eV": 0.29, "−0.3 to 0 eV": 0.25, "0 to 0.3 eV": 0.25, "0 to 1.5 eV": 0.23}, "shares_at_the_fermi_level_percent": {"Pt 5d": 11, "Au 5d": 2, "Zn 3d": 2, "the rest": 86}, "states_at_the_fermi_level_per_eV_per_atom_of_its_element": {"Pt 5d": 0.14, "Au 5d": 0.058, "Zn 3d": 0.006}}, "structure": {"cell": {"a": 4.074, "b": 7.086, "c": 11.428}, "sites": [["Pt", "4i", 0, 0, 0.3031], ["Au", "2a", 0, 0, 0], ["Zn", "4h", 0, 0.1898, 0.5], ["Zn", "4j", 0.5, 0, 0.1521], ["Zn", "8l", 0, 0.2846, 0.1537]], "relaxed_in": "r²SCAN", "starting_structure": "a calculated one from the Alexandria database"}, "ground_state": {"method": "r²SCAN", "program": "our DFT code", "energy_above_hull_meV_per_atom": 32, "magnetic_order": "none"}, "notes_on_the_results": {"notes": ["Within 1.5 eV of the Fermi level the density of states, per eV and atom and averaged over about 0.1 eV, is highest (0.32) at −1.00 eV. Within 1.5 eV of the Fermi level it is lowest (0.16) at the upper end of that range.", "The rest of the states lies in shells that aren't named, such as most elements' outer s, or in no orbital, as between the atoms. At the Fermi level it is so large that the named shells are a poor description. Most metals' empty p shells aren't projected on, so their neighbours' counts and shares take in part of that weight."]}, "run_times": {"this_property": ["Our DFT code, r²SCAN single point with density of states (11 atoms, 10×10×10 k-mesh, 19×19×19 k-mesh for the density of states): 80 s on 16 vCPUs (AMD EPYC)."]}}